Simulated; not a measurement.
{"material": "amorphous SiO₂/largely crystalline HfO₂ with an oxide layer of Li, at 10.9×10¹⁴ cations/cm²", "family": "thinner and thicker dipole layers between amorphous silica and largely crystalline hafnia", "design": {"dopant": "Li", "codopant": null, "share": 50, "cations": 12}, "added_cations_1e14_per_cm2": {"Li": 10.88}, "method": "Learned potentials made this structure. NEP89 quenched the two films, and PET-MAD relaxed them, and then, with every mass set to 25 u, melted the middle of the stack at 5000 K, held it at 3200 K for 4.5 ps, cooled it to 1400 K in 9 ps and then to 100 K, and relaxed it. r²SCAN at 500 eV (PAW, Γ point, dipole correction) then relaxed it for up to 12 steps, towards 0.12 eV/Å. Atoms tagged 0 stayed where the potentials put them, and those tagged 2 moved as one body. The undoped stacks' and crystalline oxides' values were calculated beforehand in the DFT code, with the same PAW files. A threshold shift is the vacuum step of a blank, which is the same stack with a layer of HfO₂, less this stack's. The blank's layer has as many cations as this one. What HSE06 adds to the blank is taken from a blank with eight. No cell was tested for whether bonds still join the silica to the hafnia.", "check_against_measurements": "At this dose the method failed its check. With La, Al and Y, mean shifts from the blank were 0.37 V off, where predicting no shift gives 0.29, though the three came out in the measured order. From the stack with no layer, which wasn't the check's zero, they were 0.20 V off. The measured values were interpolated or scaled from other doses, and the other elements and quantities are unchecked at this one. No measured shift was compared for Li.", "limits": "There is no silicon channel, gate metal or fixed charge, and the layer was put at the interface by hand. The potentials have no explicit long-range electrostatics. PET-MAD's energies favour large dipoles more than r²SCAN's do, so it probably exaggerates differences between layers. The slab's free faces can set its gap. The melt's height is fixed by an assumed volume for each oxide, which the added thickness mostly repeats.", "note": "This is one small glass. Its step scatters from glass to glass by 0.6 to 1.2 V, depending on the layer, so only the mean of many is a prediction. A state's shares are as the DFT code divides it among the atoms, and another division would give other shares.", "zero_of_the_shifts": "The blank only adds HfO₂ to HfO₂, which should shift nothing, yet its vacuum step lies 0.41 ± 0.05 V from that of the stack with no layer, for an unknown cause. So the zero of these shifts is unsure by about that much, and those from the blank were mostly more negative than the measured ones.", "threshold_shift_of_all_cells_V": {"mean": -1.073, "standard_error": 0.085, "cells": 125, "mean_from_the_stack_with_no_layer": -0.671}, "r2SCAN": {"vacuum_step_hafnia_less_silica_eV": -1.858, "slab_gap_eV": 3.661, "highest_filled_state_shares": {"O": 0.94, "Si": 0.02, "Hf": 0.02, "Li": 0.02}, "lowest_empty_state_shares": {"O": 0.39, "Si": 0.0, "Hf": 0.61, "Li": 0.0}, "threshold_shift_V": -0.058, "largest_force_left_eV_per_angstrom": 0.084, "dopants": {"Li": {"effective_coordination_number": 3.34, "oxygen_bond_angstrom": 1.962, "share_of_its_oxygens_on_Si": 0.5, "share_of_its_oxygens_on_Hf": 0.82}}, "Si_O_Si_bridges": 39, "oxygens_on_one_Si": 18, "O_O_bonds": 0}, "structure_from_the_learned_potentials": {"cell_angstrom": [10.5, 10.5, 28.0], "elements": "O Si Si Si O O O Si O O O Si Si O Si O Si Si Si O Si O O Si O O O Si Si O O O O O Si O O Si O O Si O O O O Si O O Si O O O O Si O Si O O O Si Si O O Si O O O O O O O O O O O O O O O Hf O O O Hf O O O Hf O O Hf O Hf O O O O Hf O O O Hf O O Hf O O Hf Hf Hf O O O Hf O Hf O O O O O Hf Hf Hf Hf O O O Hf Hf O O Hf O O O Hf Hf Hf O Hf O O O Li Li O O Li Li Li Li Li O Li Li O O Li Li Li O", "tags": "001111000001101110010001101001100011101001111100110101001111100011011110122121111112121212212111211222211221211221212212121221111222122211212221111111111111111111", "positions_angstrom": [[3.377, 3.662, 5.934], [4.443, 4.417, 6.917], [7.08, 6.514, 9.147], [7.75, 2.44, 15.313], [7.708, 9.843, 11.521], [0.925, 9.116, 15.587], [4.053, 10.207, 8.382], [3.452, 9.07, 7.379], [10.32, 10.194, 5.747], [0.429, 7.787, 7.03], [9.6, 4.135, 7.245], [4.334, 6.928, 15.426], [4.765, 0.191, 9.758], [0.727, 4.237, 5.29], [7.554, 4.467, 13.24], [3.997, 1.61, 9.8], [10.359, 7.835, 15.469], [1.226, 7.245, 8.379], [0.24, 4.218, 8.363], [1.007, 6.02, 11.853], [5.361, 7.169, 6.862], [0.87, 9.965, 8.202], [9.397, 2.346, 5.256], [8.125, 8.23, 11.638], [0.82, 1.186, 10.069], [4.699, 8.564, 6.475], [8.264, 1.958, 10.841], [9.644, 3.925, 5.658], [10.428, 0.563, 8.877], [1.504, 1.35, 15.202], [9.035, 10.443, 9.399], [4.219, 6.012, 6.795], [7.773, 5.666, 7.889], [6.551, 6.678, 5.87], [1.446, 2.163, 11.236], [4.866, 3.635, 10.94], [9.949, 3.782, 9.709], [0.819, 9.331, 6.702], [6.154, 4.962, 12.647], [2.749, 7.837, 8.217], [1.814, 3.294, 6.136], [7.9, 7.493, 10.15], [2.301, 1.424, 12.364], [5.422, 5.762, 15.234], [3.995, 6.077, 11.572], [0.714, 7.584, 11.43], [6.019, 4.172, 6.525], [0.948, 5.666, 8.475], [7.823, 0.453, 10.339], [6.376, 0.506, 9.608], [9.992, 1.498, 7.624], [0.442, 6.986, 14.273], [1.41, 1.772, 5.726], [3.788, 3.178, 9.824], [2.364, 9.515, 6.251], [7.235, 5.285, 6.38], [8.799, 8.307, 15.365], [2.284, 3.365, 10.464], [0.687, 7.768, 9.804], [9.323, 3.181, 11.084], [5.287, 5.166, 11.311], [4.112, 3.984, 8.442], [5.928, 7.349, 8.39], [10.37, 1.303, 6.042], [6.3, 5.5, 10.109], [0.114, 2.756, 11.962], [1.483, 3.366, 7.734], [9.714, 8.053, 11.911], [4.446, 9.789, 11.044], [8.6, 4.3, 11.998], [1.913, 8.488, 12.027], [8.346, 4.826, 5.263], [7.937, 0.847, 15.478], [3.418, 5.365, 20.926], [10.417, 0.114, 20.923], [8.471, 1.428, 18.936], [6.917, 7.892, 20.736], [7.117, 3.011, 13.897], [8.57, 3.993, 18.581], [3.467, 7.852, 18.581], [1.271, 4.309, 14.271], [10.314, 1.523, 17.086], [8.741, 6.932, 19.117], [10.418, 3.891, 22.312], [3.431, 2.924, 16.233], [8.666, 2.597, 22.683], [6.81, 2.848, 16.588], [1.668, 1.228, 21.206], [4.773, 1.128, 13.791], [5.167, 7.85, 22.692], [3.418, 3.889, 22.309], [1.713, 6.552, 19.097], [5.169, 1.226, 21.206], [3.682, 3.819, 13.364], [10.487, 6.917, 16.875], [7.438, 9.413, 18.058], [3.416, 2.638, 20.722], [8.608, 0.202, 17.259], [3.439, 6.84, 16.818], [1.671, 5.037, 22.743], [3.418, 0.111, 20.92], [8.668, 6.483, 21.223], [1.667, 2.597, 22.677], [8.18, 5.523, 14.253], [0.592, 3.097, 15.628], [8.668, 10.294, 22.74], [10.418, 5.367, 20.93], [6.793, 7.576, 18.498], [10.417, 9.146, 22.319], [2.524, 5.453, 13.099], [5.093, 6.501, 19.167], [5.168, 2.596, 22.678], [10.41, 2.642, 20.725], [7.137, 7.169, 14.909], [5.168, 5.036, 22.742], [0.11, 7.845, 18.651], [10.409, 7.894, 20.737], [8.665, 7.851, 22.698], [5.068, 8.889, 18.255], [6.916, 2.64, 20.723], [5.313, 8.257, 15.32], [8.667, 1.23, 21.209], [6.767, 3.01, 18.607], [5.17, 6.478, 21.22], [6.919, 3.889, 22.311], [10.12, 9.599, 17.821], [5.354, 1.364, 19.013], [3.219, 6.923, 14.238], [3.216, 2.102, 14.23], [3.418, 9.145, 22.315], [6.92, 5.365, 20.928], [1.669, 10.292, 22.737], [10.225, 2.838, 18.636], [5.167, 10.292, 22.738], [1.665, 7.85, 22.69], [8.67, 5.038, 22.744], [3.608, 2.084, 18.066], [1.386, 0.025, 16.935], [6.918, 9.144, 22.318], [0.749, 4.035, 17.41], [1.668, 6.48, 21.22], [6.919, 0.112, 20.923], [3.415, 7.89, 20.735], [7.266, 6.623, 16.903], [5.468, 10.207, 12.75], [3.674, 7.972, 11.218], [3.381, 0.373, 17.042], [9.172, 3.209, 15.333], [6.106, 10.214, 19.003], [5.065, 4.135, 16.238], [10.122, 5.605, 13.428], [2.672, 10.171, 11.77], [3.951, 5.023, 19.078], [1.724, 1.675, 18.894], [1.807, 8.283, 13.949], [8.812, 5.647, 17.531], [4.952, 3.77, 18.324], [1.888, 9.051, 18.383], [4.865, 9.743, 16.478], [5.37, 2.847, 12.845], [1.577, 5.788, 17.119], [7.22, 7.741, 12.874]]}, "structure_after_r2SCAN": {"cell_angstrom": [10.5, 10.5, 28.0], "elements": "O Si Si Si O O O Si O O O Si Si O Si O Si Si Si O Si O O Si O O O Si Si O O O O O Si O O Si O O Si O O O O Si O O Si O O O O Si O Si O O O Si Si O O Si O O O O O O O O O O O O O O O Hf O O O Hf O O O Hf O O Hf O Hf O O O O Hf O O O Hf O O Hf O O Hf Hf Hf O O O Hf O Hf O O O O O Hf Hf Hf Hf O O O Hf Hf O O Hf O O O Hf Hf Hf O Hf O O O Li Li O O Li Li Li Li Li O Li Li O O Li Li Li O", "tags": "001111000001101110010001101001100011101001111100110101001111100011011110122121111112121212212111211222211221211221212212121221111222122211212221111111111111111111", "positions_angstrom": [[3.377, 3.662, 5.934], [4.443, 4.417, 6.917], [7.107, 6.537, 9.121], [7.798, 2.429, 15.113], [7.703, 9.884, 11.491], [1.056, 9.21, 15.404], [4.053, 10.207, 8.382], [3.452, 9.07, 7.379], [10.32, 10.194, 5.747], [0.429, 7.787, 7.03], [9.6, 4.135, 7.245], [4.437, 7.033, 15.278], [4.777, 0.21, 9.737], [0.727, 4.237, 5.29], [7.558, 4.538, 13.168], [3.988, 1.616, 9.807], [10.486, 7.926, 15.285], [1.226, 7.245, 8.379], [0.24, 4.218, 8.363], [0.998, 6.046, 11.73], [5.361, 7.169, 6.862], [0.87, 9.965, 8.202], [9.397, 2.346, 5.256], [8.154, 8.279, 11.556], [0.834, 1.191, 10.058], [4.699, 8.564, 6.475], [8.251, 1.984, 10.838], [9.644, 3.925, 5.658], [10.428, 0.563, 8.877], [1.602, 1.477, 15.079], [9.032, 10.455, 9.394], [4.219, 6.012, 6.795], [7.773, 5.666, 7.889], [6.551, 6.678, 5.87], [1.449, 2.183, 11.214], [4.921, 3.648, 10.89], [9.955, 3.768, 9.697], [0.819, 9.331, 6.702], [6.163, 5.066, 12.599], [2.749, 7.837, 8.217], [1.814, 3.294, 6.136], [7.943, 7.549, 10.076], [2.332, 1.45, 12.32], [5.527, 5.861, 15.165], [4.002, 6.101, 11.419], [0.717, 7.623, 11.369], [6.019, 4.172, 6.525], [0.948, 5.666, 8.475], [7.818, 0.491, 10.31], [6.38, 0.548, 9.569], [9.992, 1.498, 7.624], [0.6, 7.036, 14.127], [1.41, 1.772, 5.726], [3.796, 3.187, 9.82], [2.364, 9.515, 6.251], [7.235, 5.285, 6.38], [8.928, 8.362, 15.13], [2.293, 3.392, 10.46], [0.634, 7.811, 9.755], [9.324, 3.193, 11.069], [5.31, 5.194, 11.246], [4.112, 3.984, 8.442], [5.928, 7.349, 8.39], [10.37, 1.303, 6.042], [6.369, 5.511, 10.09], [0.108, 2.749, 11.949], [1.483, 3.366, 7.734], [9.734, 8.12, 11.877], [4.486, 9.798, 11.02], [8.609, 4.348, 11.937], [1.956, 8.502, 11.921], [8.346, 4.826, 5.263], [8.016, 0.838, 15.271], [3.551, 5.567, 20.752], [10.549, 0.316, 20.749], [8.62, 1.603, 18.808], [7.049, 8.094, 20.562], [7.085, 3.067, 13.773], [8.687, 4.157, 18.381], [3.584, 8.042, 18.398], [1.308, 4.387, 14.101], [10.401, 1.663, 16.922], [8.872, 7.096, 18.96], [10.55, 4.093, 22.138], [3.589, 3.058, 16.079], [8.798, 2.799, 22.509], [6.956, 2.815, 16.461], [1.8, 1.43, 21.032], [4.851, 1.185, 13.674], [5.299, 8.052, 22.517], [3.551, 4.092, 22.134], [1.837, 6.724, 18.927], [5.302, 1.429, 21.032], [3.719, 3.906, 13.224], [10.6, 7.051, 16.715], [7.566, 9.588, 17.942], [3.548, 2.841, 20.548], [8.695, 0.382, 17.118], [3.525, 6.994, 16.66], [1.804, 5.24, 22.568], [3.55, 0.314, 20.746], [8.8, 6.685, 21.049], [1.799, 2.799, 22.502], [8.229, 5.576, 14.175], [0.608, 3.192, 15.436], [8.8, 10.496, 22.566], [10.551, 5.569, 20.756], [6.921, 7.745, 18.342], [10.549, 9.349, 22.144], [2.557, 5.539, 12.96], [5.213, 6.694, 18.994], [5.3, 2.798, 22.504], [10.542, 2.844, 20.551], [7.232, 7.265, 14.769], [5.3, 5.238, 22.567], [0.23, 8.004, 18.469], [10.541, 8.096, 20.563], [8.797, 8.053, 22.524], [5.184, 9.056, 18.025], [7.049, 2.842, 20.549], [5.406, 8.366, 15.136], [8.799, 1.432, 21.034], [6.897, 3.177, 18.444], [5.302, 6.681, 21.045], [7.051, 4.091, 22.137], [10.201, 9.731, 17.591], [5.478, 1.534, 18.854], [3.344, 6.985, 14.078], [3.316, 2.199, 14.115], [3.55, 9.348, 22.141], [7.052, 5.568, 20.754], [1.801, 10.494, 22.563], [10.346, 2.998, 18.462], [5.299, 10.494, 22.564], [1.797, 8.053, 22.516], [8.802, 5.24, 22.57], [3.731, 2.218, 17.891], [1.472, 0.152, 16.74], [7.05, 9.347, 22.143], [0.811, 4.179, 17.183], [1.8, 6.682, 21.046], [7.051, 0.314, 20.749], [3.548, 8.092, 20.56], [7.406, 6.783, 16.771], [5.535, 10.187, 12.691], [3.708, 8.0, 11.085], [3.477, 0.509, 16.885], [9.213, 3.199, 15.046], [6.185, 10.374, 18.82], [5.172, 4.243, 16.101], [10.162, 5.676, 13.285], [2.699, 10.203, 11.691], [4.083, 5.21, 18.877], [1.839, 1.877, 18.735], [1.964, 8.353, 13.822], [8.955, 5.82, 17.371], [5.098, 3.941, 18.138], [1.982, 9.222, 18.229], [4.982, 9.912, 16.243], [5.434, 2.841, 12.674], [1.684, 5.919, 16.929], [7.223, 7.753, 12.75]]}, "run_times": ["melt and quench of 2 cells with the learned potential PET-MAD, 64 runs (162 atoms): 2,382 to 5,534 s each on 4 vCPUs (AMD EPYC, Intel Xeon).", "r²SCAN relaxation, 125 runs (162 atoms): 84 to 815 s each on 16 vCPUs (AMD EPYC, Intel Xeon).", "HSE06 single point, 4 runs (162 atoms): 413 to 590 s each on 16 vCPUs (AMD EPYC)."]}